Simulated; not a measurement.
{"formula": "CaGaIO6", "space_group": "P-31c", "property": "band gap", "method": {"name": "HSE06, without phonons or spin–orbit coupling, but for the values that name the coupling", "program": "dft", "known_error": "In our tests on crystals other than halides to which it gave 4 to 6 eV, HSE06 missed 14 measured band gaps by 0.4 eV on average, nearly always too narrow, and 28 edges of absorption by as much, either way."}, "notes": ["HSE06's band edges were sought on its k-mesh, at points where the ground state's bands lie at or near their edges, and where its own levels pointed to a narrower gap. So a place that symmetry doesn't fix is usually taken from those bands, and is only rough.", "The change that spin–orbit coupling makes to the gap is from HSE06 made self-consistent with it.", "Coordinates of k are in the reciprocal axes of the conventional cell."], "structure": {"cell": {"a": 5.095, "c": 10.083}, "sites": [["Ca", "2b", 0, 0, 0], ["Ga", "2c", "1/3", "2/3", 0.25], ["I", "2d", "2/3", "1/3", 0.25], ["O", "12i", 0.0146, 0.3779, 0.6444]], "relaxed_in": "r²SCAN", "starting_structure": "a calculated one from the Alexandria database"}, "values": {"band_gap_eV": 4.72, "gap_type": "indirect", "valence_top_at": "near k = (0.34, 0.31, 0.47)", "conduction_bottom_at": "Γ", "least_direct_gap_eV": 4.8, "least_direct_gap_at": "Γ", "band_gap_with_spin_orbit_eV": 4.73, "least_direct_gap_with_spin_orbit_eV": 4.8}, "ground_state": {"method": "r²SCAN", "program": "dft", "energy_above_hull_meV_per_atom": 0, "band_gap_eV": 3.5, "band_gap_with_spin_orbit_eV": 3.51, "magnetic_order": "none"}, "run_times": {"this_property": ["HSE06 single point with band energies (18 atoms, 32 k-points, bands at 1 k-point): 17 s on 16 vCPUs (Intel Xeon).", "HSE06+SOC single point with band energies (18 atoms, 32 k-points, bands at 1 k-point): 1.7 min on 32 vCPUs (Intel Xeon).", "Together these used 60 vCPU-minutes."]}}